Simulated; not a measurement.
{"series": "MoH*, on the clean faces of conductors", "what_changes": "the face", "about": "These values are gathered from the members' own records, and the series may have further members that aren't given here. A pair of members is compared in the methods that have both. The methods disagree on it if two put it in opposite orders, each by more than any stated margin, and it's otherwise too close to tell if one is within that margin. Signs are counted likewise. A percentage is null where the mean size is within the margin. Agreement between methods doesn't show that they're right.", "quantities": [{"quantity": "the energy of Mo(solid) + 0.5 H2(g) → MoH*, in eV", "methods_and_checks": ["Plane-wave PAW DFT. rev-vdW-DF2 made the structures and vibrations, from starts that learned potentials proposed, and r²SCAN+rVV10, optB88-vdW and RPBE are single points on those structures. optB88-vdW is close kin to rev-vdW-DF2, so their agreement shows little, and RPBE has no dispersion, so it binds large fragments too weakly. A star marks what is adsorbed. Each fragment is alone in its cell on a clean face, where a film that grows is crowded and rough. Energies are electronic, with no zero-point energy unless they say so. Against 9 binding energies of H, O and small molecules on Ru, Rh and Ir, derived from measurements, the mean absolute error was 0.33 eV (29% of the mean size) in rev-vdW-DF2, 0.49 (43%) in r²SCAN+rVV10, 0.33 (29%) in optB88-vdW and 0.29 (25%) in RPBE. In rev-vdW-DF2, all of them were too strong. RPBE's error is mostly that of NH₃ and two alkanes, which it binds too weakly or not at all. In rev-vdW-DF2, 7 differences between them of over 0.2 eV (0.61 on average) were 25% off, and 100% had the right sign. So rev-vdW-DF2 missed our pass mark (0.2 eV and 25%, with differences under 50% off and 85% right in sign). Trends between faces are barely tested. No measured case had a halogen, a precursor or a large ligand, or was on Mo or a compound. In all 26 whole reactions that were checked against tabulated enthalpies (of metal halides, carbonyls and RuO₄), all four methods put the way from the gaseous precursor to the film too far uphill, by a mean 1.6 to 1.9 eV a molecule (47% to 57% of the mean size). Their spread doesn't show this error, and how it's shared among the steps is unknown."], "members": [{"member": "Mo(110)", "rev-vdW-DF2": 0.58, "r²SCAN+rVV10": 0.53, "optB88-vdW": 0.53, "RPBE": 0.58}, {"member": "Mo(111)", "rev-vdW-DF2": -0.42, "r²SCAN+rVV10": -0.52, "optB88-vdW": -0.41, "RPBE": -0.38}, {"member": "Mo(321)", "rev-vdW-DF2": -0.16, "r²SCAN+rVV10": -0.24, "optB88-vdW": -0.16, "RPBE": -0.08}, {"member": "Mo₃Si(110)", "rev-vdW-DF2": 0.8, "r²SCAN+rVV10": 0.79, "optB88-vdW": 0.8, "RPBE": 0.8}, {"member": "Mo₅Si₃(110)", "rev-vdW-DF2": 1.02, "r²SCAN+rVV10": 0.93, "optB88-vdW": 1.03, "RPBE": 0.95}, {"member": "hexagonal MoSi₂(10-11)", "rev-vdW-DF2": 0.84, "r²SCAN+rVV10": 0.7, "optB88-vdW": 0.8, "RPBE": 0.75}, {"member": "tetragonal MoSi₂(110)", "rev-vdW-DF2": 1.35, "r²SCAN+rVV10": 1.39, "optB88-vdW": 1.29, "RPBE": 1.38}, {"member": "tetragonal MoSi₂(112)", "rev-vdW-DF2": 0.28, "r²SCAN+rVV10": 0.08, "optB88-vdW": 0.32, "RPBE": 0.17}, {"member": "β-Mo₂N(001)", "rev-vdW-DF2": 1.39, "r²SCAN+rVV10": 1.46, "optB88-vdW": 1.33, "RPBE": 1.59}], "agreement": {"margin": 0.05, "all methods but RPBE": {"on_each_member's_sign": {"agree": 9, "disagree": 0}, "on_each_pair's_order": {"agree": 34, "disagree": 0, "too_close_to_tell": 2}}, "all methods": {"on_each_member's_sign": {"agree": 9, "disagree": 0}, "on_each_pair's_order": {"agree": 34, "disagree": 0, "too_close_to_tell": 2}}, "r²SCAN+rVV10 against rev-vdW-DF2": {"on_each_member's_sign": {"agree": 9, "disagree": 0}, "on_each_pair's_order": {"agree": 34, "disagree": 0, "too_close_to_tell": 2}, "mean_difference": -0.0622, "mean_absolute_difference_as_percent_of_the_mean_size": 11.4, "mean_absolute_difference_in_changes_between_members_as_percent_of_their_mean_size": 13.6}, "optB88-vdW against rev-vdW-DF2": {"on_each_member's_sign": {"agree": 9, "disagree": 0}, "on_each_pair's_order": {"agree": 34, "disagree": 0, "too_close_to_tell": 2}, "mean_difference": -0.0167, "mean_absolute_difference_as_percent_of_the_mean_size": 3.9, "mean_absolute_difference_in_changes_between_members_as_percent_of_their_mean_size": 5.7}, "RPBE against rev-vdW-DF2": {"on_each_member's_sign": {"agree": 9, "disagree": 0}, "on_each_pair's_order": {"agree": 34, "disagree": 0, "too_close_to_tell": 2}, "mean_difference": 0.00889, "mean_absolute_difference_as_percent_of_the_mean_size": 9.1, "mean_absolute_difference_in_changes_between_members_as_percent_of_their_mean_size": 14.8}}}]}